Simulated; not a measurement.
{"formula": "NH4MnPO4·H2O", "space_group": "Pnma", "property": "infrared spectrum", "method": {"name": "r²SCAN+U+rVV10 (U = 1.7 eV on Mn), from the harmonic vibrations at Γ and the Born charges, with those charges from Berry phases, and with the electronic permittivity in HSE06", "program": "dft", "known_error": "In our tests of r²SCAN on 200 measured infrared and Raman lines of 41 crystals, half of the frequencies were within 1.6% and nine in ten within 7%, soft ones worst, but no intensity was compared with a measurement; none of those tests was on a magnet."}, "notes": ["In our tests HSE06's electronic permittivity was 5% below the measured one in MnO, and 7 to 25% below PBEsol+U's in four oxides.", "By symmetry, the optical modes are 25Ag + 17B1g + 25B2g + 17B3g, seen in Raman spectra alone; 24B1u + 16B2u + 24B3u, seen in infrared spectra alone; and 17Au, seen in neither.", "Only a few kinds of bond are examined in naming a mode's motion, so it may also stretch others.", "The lines are at their harmonic, transverse frequencies, and a negative one is imaginary. Stability away from Γ wasn't calculated. Intensities are areas, averaged over directions and for a mole of the formula as it's written. A relative one has the largest as 100, and is null where symmetry forbids the line. Brackets give the direction of the field that is absorbed. Only the main shares of the kinetic energy are given.", "Harmonic stretches of bonds to H lie several per cent above the real ones.", "The remaining notes are on the crystal's structure and ground state.", "In our tests on oxides of divalent Mn or Ni, the gap in r²SCAN with a U was mostly too narrow, by up to 1.8 eV.", "r²SCAN+U+rVV10 can choose the wrong magnetic order, or give one to a crystal that really has none."], "structure": {"cell": {"a": 17.586, "b": 5.703, "c": 4.826}, "sites": [["N", "4c", 0.0139, 0.25, 0.2461], ["H", "4c", 0.4785, 0.25, 0.4275], ["H", "4c", 0.4822, 0.25, 0.0706], ["H", "8d", 0.0469, 0.1013, 0.2433], ["H", "8d", 0.1506, 0.1141, 0.8178], ["Mn", "4c", 0.2377, 0.25, 0.3738], ["P", "4c", 0.3504, 0.25, 0.8062], ["O", "4c", 0.1441, 0.25, 0.6968], ["O", "4c", 0.3347, 0.25, 0.1158], ["O", "4c", 0.4367, 0.25, 0.7533], ["O", "8d", 0.1867, 0.5336, 0.1617]], "relaxed_in": "r²SCAN+U+rVV10 (U = 1.7 eV on Mn)", "starting_structure": "a calculated one from the Materials Project"}, "values": {"infrared_active_lines": 64, "strongest_line_cm-1": null, "as_calculated_for_the_unstable_structure": {"strongest_line_cm-1": 2935, "its_intensity_km_per_mol": 2244, "total_intensity_km_per_mol": 12063, "highest_polar_longitudinal_frequency_cm-1": 3590, "lines": [{"frequency_cm-1": -96, "symmetry": "B2u (∥ b)", "relative_intensity": 6, "raman_active": false, "kinetic_energy": "O 35%, H 34%, N 29%"}, {"frequency_cm-1": -90, "symmetry": "Au", "relative_intensity": null, "raman_active": false, "kinetic_energy": "H 36%, N 35%, O 28%"}, {"frequency_cm-1": -50, "symmetry": "B3g", "relative_intensity": null, "raman_active": true, "kinetic_energy": "H 41%, O 29%, N 29%"}, {"frequency_cm-1": -40, "symmetry": "B1g", "relative_intensity": null, "raman_active": true, "kinetic_energy": "H 45%, N 32%, O 23%"}, {"frequency_cm-1": 36, "symmetry": "B3g", "relative_intensity": null, "raman_active": true, "kinetic_energy": "O 46%, Mn 33%, P 18%"}, {"frequency_cm-1": 39, "symmetry": "Ag", "relative_intensity": null, "raman_active": true, "kinetic_energy": "O 44%, Mn 35%, P 18%"}, {"frequency_cm-1": 72, "symmetry": "B2g", "relative_intensity": null, "raman_active": true, "kinetic_energy": "O 45%, Mn 35%, P 17%"}, {"frequency_cm-1": 80, "symmetry": "Au", "relative_intensity": null, "raman_active": false, "kinetic_energy": "O 45%, N 24%"}, {"frequency_cm-1": 92, "symmetry": "B2u (∥ b)", "relative_intensity": 0, "raman_active": false, "kinetic_energy": "O 59%, N 29%"}, {"frequency_cm-1": 95, "symmetry": "B3u (∥ a)", "relative_intensity": 0, "raman_active": false, "kinetic_energy": "O 36%, N 33%"}, {"frequency_cm-1": 111, "symmetry": "B1u (∥ c)", "relative_intensity": 1, "raman_active": false, "kinetic_energy": "O 46%, N 26%, Mn 19%"}, {"frequency_cm-1": 112, "symmetry": "B1g", "relative_intensity": null, "raman_active": true, "kinetic_energy": "O 47%, Mn 26%, P 25%", "motion": "shifts PO₄ groups"}, {"frequency_cm-1": 116, "symmetry": "B2g", "relative_intensity": null, "raman_active": true, "kinetic_energy": "O 36%, Mn 28%, N 17%"}, {"frequency_cm-1": 117, "symmetry": "Au", "relative_intensity": null, "raman_active": false, "kinetic_energy": "O 75%, P 15%"}, {"frequency_cm-1": 124, "symmetry": "B1g", "relative_intensity": null, "raman_active": true, "kinetic_energy": "O 73%", "motion": "turns PO₄ groups"}, {"frequency_cm-1": 125, "symmetry": "Ag", "relative_intensity": null, "raman_active": true, "kinetic_energy": "Mn 45%, O 42%"}, {"frequency_cm-1": 126, "symmetry": "B3g", "relative_intensity": null, "raman_active": true, "kinetic_energy": "O 66%, N 21%", "motion": "turns PO₄ groups"}, {"frequency_cm-1": 136, "symmetry": "B1u (∥ c)", "relative_intensity": 0, "raman_active": false, "kinetic_energy": "Mn 41%, O 34%"}, {"frequency_cm-1": 138, "symmetry": "B3u (∥ a)", "relative_intensity": 0, "raman_active": false, "kinetic_energy": "O 56%, Mn 36%"}, {"frequency_cm-1": 139, "symmetry": "B2g", "relative_intensity": null, "raman_active": true, "kinetic_energy": "O 69%"}, {"frequency_cm-1": 140, "symmetry": "Ag", "relative_intensity": null, "raman_active": true, "kinetic_energy": "O 53%, N 22%"}, {"frequency_cm-1": 154, "symmetry": "B2u (∥ b)", "relative_intensity": 5, "raman_active": false, "kinetic_energy": "O 51%, Mn 45%"}, {"frequency_cm-1": 155, "symmetry": "B3g", "relative_intensity": null, "raman_active": true, "kinetic_energy": "O 52%, Mn 43%"}, {"frequency_cm-1": 156, "symmetry": "Au", "relative_intensity": null, "raman_active": false, "kinetic_energy": "O 48%, Mn 46%"}, {"frequency_cm-1": 161, "symmetry": "B1g", "relative_intensity": null, "raman_active": true, "kinetic_energy": "O 61%, Mn 29%"}, {"frequency_cm-1": 163, "symmetry": "B1u (∥ c)", "relative_intensity": 0, "raman_active": false, "kinetic_energy": "O 84%", "motion": "shifts H₂O groups"}, {"frequency_cm-1": 163, "symmetry": "Ag", "relative_intensity": null, "raman_active": true, "kinetic_energy": "O 71%", "motion": "shifts H₂O groups"}, {"frequency_cm-1": 169, "symmetry": "B3u (∥ a)", "relative_intensity": 0, "raman_active": false, "kinetic_energy": "O 35%, N 23%, Mn 23%"}, {"frequency_cm-1": 178, "symmetry": "B2g", "relative_intensity": null, "raman_active": true, "kinetic_energy": "O 61%, N 16%", "motion": "shifts H₂O groups"}, {"frequency_cm-1": 179, "symmetry": "B3u (∥ a)", "relative_intensity": 1, "raman_active": false, "kinetic_energy": "O 77%", "motion": "shifts H₂O groups"}, {"frequency_cm-1": 184, "symmetry": "B2g", "relative_intensity": null, "raman_active": true, "kinetic_energy": "O 35%, N 32%, Mn 15%"}, {"frequency_cm-1": 187, "symmetry": "B1u (∥ c)", "relative_intensity": 0, "raman_active": false, "kinetic_energy": "N 34%, O 29%"}, {"frequency_cm-1": 196, "symmetry": "Ag", "relative_intensity": null, "raman_active": true, "kinetic_energy": "N 60%, H 16%", "motion": "shifts NH₄ groups"}, {"frequency_cm-1": 203, "symmetry": "B2g", "relative_intensity": null, "raman_active": true, "kinetic_energy": "N 62%, H 17%", "motion": "shifts NH₄ groups"}, {"frequency_cm-1": 222, "symmetry": "Ag", "relative_intensity": null, "raman_active": true, "kinetic_energy": "Mn 59%, O 28%"}, {"frequency_cm-1": 222, "symmetry": "B1u (∥ c)", "relative_intensity": 6, "raman_active": false, "kinetic_energy": "Mn 64%, O 25%"}, {"frequency_cm-1": 227, "symmetry": "B1g", "relative_intensity": null, "raman_active": true, "kinetic_energy": "O 73%, H 23%", "motion": "shifts H₂O groups"}, {"frequency_cm-1": 227, "symmetry": "Au", "relative_intensity": null, "raman_active": false, "kinetic_energy": "O 73%, H 24%", "motion": "shifts H₂O groups"}, {"frequency_cm-1": 227, "symmetry": "B3u (∥ a)", "relative_intensity": 7, "raman_active": false, "kinetic_energy": "N 58%, O 22%, H 15%", "motion": "shifts NH₄ groups"}, {"frequency_cm-1": 234, "symmetry": "B2u (∥ b)", "relative_intensity": 2, "raman_active": false, "kinetic_energy": "O 68%, H 28%", "motion": "shifts H₂O groups"}, {"frequency_cm-1": 235, "symmetry": "B3g", "relative_intensity": null, "raman_active": true, "kinetic_energy": "O 75%, H 21%", "motion": "shifts H₂O groups"}, {"frequency_cm-1": 235, "symmetry": "Ag", "relative_intensity": null, "raman_active": true, "kinetic_energy": "O 41%, N 27%, P 15%"}, {"frequency_cm-1": 247, "symmetry": "B1u (∥ c)", "relative_intensity": 8, "raman_active": false, "kinetic_energy": "O 58%, N 27%"}, {"frequency_cm-1": 247, "symmetry": "B2u (∥ b)", "relative_intensity": 0, "raman_active": false, "kinetic_energy": "O 59%, H 24%"}, {"frequency_cm-1": 249, "symmetry": "Au", "relative_intensity": null, "raman_active": false, "kinetic_energy": "O 51%, Mn 26%, H 21%"}, {"frequency_cm-1": 254, "symmetry": "B3g", "relative_intensity": null, "raman_active": true, "kinetic_energy": "O 54%, H 28%"}, {"frequency_cm-1": 255, "symmetry": "B2g", "relative_intensity": null, "raman_active": true, "kinetic_energy": "O 74%, N 17%"}, {"frequency_cm-1": 257, "symmetry": "B1g", "relative_intensity": null, "raman_active": true, "kinetic_energy": "O 52%, Mn 27%, H 17%"}, {"frequency_cm-1": 260, "symmetry": "B3u (∥ a)", "relative_intensity": 0, "raman_active": false, "kinetic_energy": "O 73%, N 19%"}, {"frequency_cm-1": 266, "symmetry": "Ag", "relative_intensity": null, "raman_active": true, "kinetic_energy": "O 59%, N 16%, P 16%"}, {"frequency_cm-1": 276, "symmetry": "Ag", "relative_intensity": null, "raman_active": true, "kinetic_energy": "O 66%, Mn 26%", "motion": "shifts H₂O groups"}, {"frequency_cm-1": 279, "symmetry": "B3u (∥ a)", "relative_intensity": 1, "raman_active": false, "kinetic_energy": "O 49%, Mn 42%", "motion": "stretches Mn–O"}, {"frequency_cm-1": 280, "symmetry": "B1u (∥ c)", "relative_intensity": 3, "raman_active": false, "kinetic_energy": "O 65%, Mn 25%", "motion": "stretches Mn–O"}, {"frequency_cm-1": 282, "symmetry": "B2g", "relative_intensity": null, "raman_active": true, "kinetic_energy": "O 54%, Mn 31%", "motion": "stretches Mn–O"}, {"frequency_cm-1": 295, "symmetry": "B1u (∥ c)", "relative_intensity": 1, "raman_active": false, "kinetic_energy": "N 37%, O 36%, P 15%"}, {"frequency_cm-1": 308, "symmetry": "B3u (∥ a)", "relative_intensity": 6, "raman_active": false, "kinetic_energy": "Mn 54%, O 34%", "motion": "stretches Mn–O"}, {"frequency_cm-1": 313, "symmetry": "B1g", "relative_intensity": null, "raman_active": true, "kinetic_energy": "H 64%, O 26%"}, {"frequency_cm-1": 316, "symmetry": "Au", "relative_intensity": null, "raman_active": false, "kinetic_energy": "H 57%, O 38%", "motion": "turns H₂O groups"}, {"frequency_cm-1": 317, "symmetry": "B3g", "relative_intensity": null, "raman_active": true, "kinetic_energy": "H 65%, N 20%"}, {"frequency_cm-1": 324, "symmetry": "B1g", "relative_intensity": null, "raman_active": true, "kinetic_energy": "H 60%, N 21%, O 16%"}, {"frequency_cm-1": 326, "symmetry": "B2u (∥ b)", "relative_intensity": 8, "raman_active": false, "kinetic_energy": "H 50%, O 43%"}, {"frequency_cm-1": 329, "symmetry": "B3g", "relative_intensity": null, "raman_active": true, "kinetic_energy": "H 51%, O 35%"}, {"frequency_cm-1": 340, "symmetry": "B2g", "relative_intensity": null, "raman_active": true, "kinetic_energy": "Mn 55%, O 26%, P 16%", "motion": "stretches Mn–O"}, {"frequency_cm-1": 384, "symmetry": "B2u (∥ b)", "relative_intensity": 0, "raman_active": false, "kinetic_energy": "H 70%, O 16%", "motion": "turns NH₄ groups"}, {"frequency_cm-1": 386, "symmetry": "Au", "relative_intensity": null, "raman_active": false, "kinetic_energy": "H 71%", "motion": "turns NH₄ groups"}, {"frequency_cm-1": 424, "symmetry": "B1g", "relative_intensity": null, "raman_active": true, "kinetic_energy": "O 91%", "motion": "bends PO₄ groups"}, {"frequency_cm-1": 424, "symmetry": "B3g", "relative_intensity": null, "raman_active": true, "kinetic_energy": "O 92%", "motion": "bends PO₄ groups"}, {"frequency_cm-1": 426, "symmetry": "Au", "relative_intensity": null, "raman_active": false, "kinetic_energy": "O 89%", "motion": "bends PO₄ groups"}, {"frequency_cm-1": 426, "symmetry": "B2u (∥ b)", "relative_intensity": 0, "raman_active": false, "kinetic_energy": "O 88%", "motion": "bends PO₄ groups"}, {"frequency_cm-1": 432, "symmetry": "Ag", "relative_intensity": null, "raman_active": true, "kinetic_energy": "O 76%, H 20%", "motion": "bends PO₄ groups"}, {"frequency_cm-1": 438, "symmetry": "B2g", "relative_intensity": null, "raman_active": true, "kinetic_energy": "O 68%, H 27%", "motion": "bends PO₄ groups"}, {"frequency_cm-1": 445, "symmetry": "B1u (∥ c)", "relative_intensity": 0, "raman_active": false, "kinetic_energy": "O 89%", "motion": "bends PO₄ groups"}, {"frequency_cm-1": 453, "symmetry": "B3u (∥ a)", "relative_intensity": 0, "raman_active": false, "kinetic_energy": "O 85%", "motion": "bends PO₄ groups"}, {"frequency_cm-1": 488, "symmetry": "B1u (∥ c)", "relative_intensity": 0, "raman_active": false, "kinetic_energy": "H 92%", "motion": "turns NH₄ groups"}, {"frequency_cm-1": 490, "symmetry": "Ag", "relative_intensity": null, "raman_active": true, "kinetic_energy": "H 71%, O 27%", "motion": "turns NH₄ groups"}, {"frequency_cm-1": 490, "symmetry": "B3u (∥ a)", "relative_intensity": 0, "raman_active": false, "kinetic_energy": "H 86%", "motion": "turns NH₄ groups"}, {"frequency_cm-1": 498, "symmetry": "B2g", "relative_intensity": null, "raman_active": true, "kinetic_energy": "H 66%, O 33%", "motion": "turns NH₄ groups"}, {"frequency_cm-1": 499, "symmetry": "B3g", "relative_intensity": null, "raman_active": true, "kinetic_energy": "H 99%", "motion": "turns NH₄ groups"}, {"frequency_cm-1": 499, "symmetry": "B1g", "relative_intensity": null, "raman_active": true, "kinetic_energy": "H 99%", "motion": "turns NH₄ groups"}, {"frequency_cm-1": 542, "symmetry": "B2u (∥ b)", "relative_intensity": 4, "raman_active": false, "kinetic_energy": "O 66%, P 25%", "motion": "bends PO₄ groups"}, {"frequency_cm-1": 544, "symmetry": "Ag", "relative_intensity": null, "raman_active": true, "kinetic_energy": "O 78%, P 19%", "motion": "bends PO₄ groups"}, {"frequency_cm-1": 544, "symmetry": "B1u (∥ c)", "relative_intensity": 1, "raman_active": false, "kinetic_energy": "O 77%, P 20%", "motion": "bends PO₄ groups"}, {"frequency_cm-1": 544, "symmetry": "Au", "relative_intensity": null, "raman_active": false, "kinetic_energy": "O 67%, P 24%", "motion": "bends PO₄ groups"}, {"frequency_cm-1": 547, "symmetry": "B3g", "relative_intensity": null, "raman_active": true, "kinetic_energy": "O 70%, P 26%", "motion": "bends PO₄ groups"}, {"frequency_cm-1": 548, "symmetry": "B1g", "relative_intensity": null, "raman_active": true, "kinetic_energy": "O 71%, P 25%", "motion": "bends PO₄ groups"}, {"frequency_cm-1": 549, "symmetry": "B3u (∥ a)", "relative_intensity": 4, "raman_active": false, "kinetic_energy": "O 74%, P 24%", "motion": "bends PO₄ groups"}, {"frequency_cm-1": 560, "symmetry": "B2g", "relative_intensity": null, "raman_active": true, "kinetic_energy": "O 81%, P 17%", "motion": "bends PO₄ groups"}, {"frequency_cm-1": 569, "symmetry": "Au", "relative_intensity": null, "raman_active": false, "kinetic_energy": "H 94%", "motion": "turns NH₄ groups"}, {"frequency_cm-1": 569, "symmetry": "B2u (∥ b)", "relative_intensity": 0, "raman_active": false, "kinetic_energy": "H 93%", "motion": "turns NH₄ groups"}, {"frequency_cm-1": 608, "symmetry": "B1u (∥ c)", "relative_intensity": 10, "raman_active": false, "kinetic_energy": "O 72%, P 25%", "motion": "bends PO₄ groups"}, {"frequency_cm-1": 615, "symmetry": "Ag", "relative_intensity": null, "raman_active": true, "kinetic_energy": "O 69%, P 23%", "motion": "bends PO₄ groups"}, {"frequency_cm-1": 622, "symmetry": "B3u (∥ a)", "relative_intensity": 0, "raman_active": false, "kinetic_energy": "O 71%, P 25%", "motion": "bends PO₄ groups"}, {"frequency_cm-1": 630, "symmetry": "B2g", "relative_intensity": null, "raman_active": true, "kinetic_energy": "O 70%, P 23%", "motion": "bends PO₄ groups"}, {"frequency_cm-1": 796, "symmetry": "B3u (∥ a)", "relative_intensity": 12, "raman_active": false, "kinetic_energy": "H 94%", "motion": "turns H₂O groups"}, {"frequency_cm-1": 803, "symmetry": "Ag", "relative_intensity": null, "raman_active": true, "kinetic_energy": "H 88%", "motion": "turns H₂O groups"}, {"frequency_cm-1": 806, "symmetry": "B1u (∥ c)", "relative_intensity": 0, "raman_active": false, "kinetic_energy": "H 88%", "motion": "turns H₂O groups"}, {"frequency_cm-1": 808, "symmetry": "B2u (∥ b)", "relative_intensity": 0, "raman_active": false, "kinetic_energy": "H 99%", "motion": "turns H₂O groups"}, {"frequency_cm-1": 809, "symmetry": "Au", "relative_intensity": null, "raman_active": false, "kinetic_energy": "H 96%", "motion": "turns H₂O groups"}, {"frequency_cm-1": 809, "symmetry": "B3g", "relative_intensity": null, "raman_active": true, "kinetic_energy": "H 99%", "motion": "turns H₂O groups"}, {"frequency_cm-1": 809, "symmetry": "B1g", "relative_intensity": null, "raman_active": true, "kinetic_energy": "H 96%", "motion": "turns H₂O groups"}, {"frequency_cm-1": 814, "symmetry": "B2g", "relative_intensity": null, "raman_active": true, "kinetic_energy": "H 89%", "motion": "turns H₂O groups"}, {"frequency_cm-1": 934, "symmetry": "Ag", "relative_intensity": null, "raman_active": true, "kinetic_energy": "O 95%", "motion": "stretches P–O symmetrically"}, {"frequency_cm-1": 934, "symmetry": "B1u (∥ c)", "relative_intensity": 3, "raman_active": false, "kinetic_energy": "O 95%", "motion": "stretches P–O"}, {"frequency_cm-1": 935, "symmetry": "B3u (∥ a)", "relative_intensity": 3, "raman_active": false, "kinetic_energy": "O 95%", "motion": "stretches P–O symmetrically"}, {"frequency_cm-1": 937, "symmetry": "B2g", "relative_intensity": null, "raman_active": true, "kinetic_energy": "O 96%", "motion": "stretches P–O symmetrically"}, {"frequency_cm-1": 941, "symmetry": "B2u (∥ b)", "relative_intensity": 42, "raman_active": false, "kinetic_energy": "O 58%, P 42%", "motion": "stretches P–O antisymmetrically"}, {"frequency_cm-1": 941, "symmetry": "B3g", "relative_intensity": null, "raman_active": true, "kinetic_energy": "O 58%, P 42%", "motion": "stretches P–O antisymmetrically"}, {"frequency_cm-1": 962, "symmetry": "Au", "relative_intensity": null, "raman_active": false, "kinetic_energy": "O 56%, P 41%", "motion": "stretches P–O antisymmetrically"}, {"frequency_cm-1": 962, "symmetry": "B1g", "relative_intensity": null, "raman_active": true, "kinetic_energy": "O 56%, P 41%", "motion": "stretches P–O antisymmetrically"}, {"frequency_cm-1": 1009, "symmetry": "B3u (∥ a)", "relative_intensity": 35, "raman_active": false, "kinetic_energy": "O 57%, P 40%", "motion": "stretches P–O antisymmetrically"}, {"frequency_cm-1": 1048, "symmetry": "Ag", "relative_intensity": null, "raman_active": true, "kinetic_energy": "O 60%, P 38%", "motion": "stretches P–O antisymmetrically"}, {"frequency_cm-1": 1049, "symmetry": "B1u (∥ c)", "relative_intensity": 28, "raman_active": false, "kinetic_energy": "O 60%, P 38%", "motion": "stretches P–O antisymmetrically"}, {"frequency_cm-1": 1061, "symmetry": "B2g", "relative_intensity": null, "raman_active": true, "kinetic_energy": "O 59%, P 39%", "motion": "stretches P–O antisymmetrically"}, {"frequency_cm-1": 1082, "symmetry": "B3u (∥ a)", "relative_intensity": 4, "raman_active": false, "kinetic_energy": "O 60%, P 39%", "motion": "stretches P–O antisymmetrically"}, {"frequency_cm-1": 1103, "symmetry": "B1u (∥ c)", "relative_intensity": 10, "raman_active": false, "kinetic_energy": "O 53%, P 40%", "motion": "stretches P–O antisymmetrically"}, {"frequency_cm-1": 1104, "symmetry": "Ag", "relative_intensity": null, "raman_active": true, "kinetic_energy": "O 55%, P 42%", "motion": "stretches P–O antisymmetrically"}, {"frequency_cm-1": 1107, "symmetry": "B2g", "relative_intensity": null, "raman_active": true, "kinetic_energy": "O 55%, P 42%", "motion": "stretches P–O antisymmetrically"}, {"frequency_cm-1": 1412, "symmetry": "B2g", "relative_intensity": null, "raman_active": true, "kinetic_energy": "H 89%", "motion": "bends NH₄ groups"}, {"frequency_cm-1": 1412, "symmetry": "Ag", "relative_intensity": null, "raman_active": true, "kinetic_energy": "H 89%", "motion": "bends NH₄ groups"}, {"frequency_cm-1": 1463, "symmetry": "B3u (∥ a)", "relative_intensity": 3, "raman_active": false, "kinetic_energy": "H 87%", "motion": "bends NH₄ groups"}, {"frequency_cm-1": 1466, "symmetry": "B1u (∥ c)", "relative_intensity": 6, "raman_active": false, "kinetic_energy": "H 87%", "motion": "bends NH₄ groups"}, {"frequency_cm-1": 1471, "symmetry": "Ag", "relative_intensity": null, "raman_active": true, "kinetic_energy": "H 88%", "motion": "bends NH₄ groups"}, {"frequency_cm-1": 1471, "symmetry": "B2g", "relative_intensity": null, "raman_active": true, "kinetic_energy": "H 88%", "motion": "bends NH₄ groups"}, {"frequency_cm-1": 1474, "symmetry": "B3u (∥ a)", "relative_intensity": 4, "raman_active": false, "kinetic_energy": "H 87%", "motion": "bends NH₄ groups"}, {"frequency_cm-1": 1482, "symmetry": "B1u (∥ c)", "relative_intensity": 0, "raman_active": false, "kinetic_energy": "H 86%", "motion": "bends NH₄ groups"}, {"frequency_cm-1": 1521, "symmetry": "Au", "relative_intensity": null, "raman_active": false, "kinetic_energy": "H 87%", "motion": "bends NH₄ groups"}, {"frequency_cm-1": 1521, "symmetry": "B2u (∥ b)", "relative_intensity": 7, "raman_active": false, "kinetic_energy": "H 87%", "motion": "bends NH₄ groups"}, {"frequency_cm-1": 1558, "symmetry": "B3g", "relative_intensity": null, "raman_active": true, "kinetic_energy": "H 88%", "motion": "bends NH₄ groups"}, {"frequency_cm-1": 1558, "symmetry": "B1g", "relative_intensity": null, "raman_active": true, "kinetic_energy": "H 88%", "motion": "bends NH₄ groups"}, {"frequency_cm-1": 1585, "symmetry": "B1u (∥ c)", "relative_intensity": 12, "raman_active": false, "kinetic_energy": "H 91%", "motion": "bends H₂O groups"}, {"frequency_cm-1": 1588, "symmetry": "Ag", "relative_intensity": null, "raman_active": true, "kinetic_energy": "H 91%", "motion": "bends H₂O groups"}, {"frequency_cm-1": 1589, "symmetry": "B3u (∥ a)", "relative_intensity": 0, "raman_active": false, "kinetic_energy": "H 91%", "motion": "bends H₂O groups"}, {"frequency_cm-1": 1593, "symmetry": "B2g", "relative_intensity": null, "raman_active": true, "kinetic_energy": "H 91%", "motion": "bends H₂O groups"}, {"frequency_cm-1": 1699, "symmetry": "B1u (∥ c)", "relative_intensity": 0, "raman_active": false, "kinetic_energy": "H 100%", "motion": "bends NH₄ groups"}, {"frequency_cm-1": 1700, "symmetry": "B3u (∥ a)", "relative_intensity": 0, "raman_active": false, "kinetic_energy": "H 99%", "motion": "bends NH₄ groups"}, {"frequency_cm-1": 1726, "symmetry": "Ag", "relative_intensity": null, "raman_active": true, "kinetic_energy": "H 99%", "motion": "bends NH₄ groups"}, {"frequency_cm-1": 1726, "symmetry": "B2g", "relative_intensity": null, "raman_active": true, "kinetic_energy": "H 99%", "motion": "bends NH₄ groups"}, {"frequency_cm-1": 1732, "symmetry": "Au", "relative_intensity": null, "raman_active": false, "kinetic_energy": "H 100%", "motion": "bends NH₄ groups"}, {"frequency_cm-1": 1732, "symmetry": "B2u (∥ b)", "relative_intensity": 0, "raman_active": false, "kinetic_energy": "H 100%", "motion": "bends NH₄ groups"}, {"frequency_cm-1": 1807, "symmetry": "B3g", "relative_intensity": null, "raman_active": true, "kinetic_energy": "H 100%", "motion": "bends NH₄ groups"}, {"frequency_cm-1": 1807, "symmetry": "B1g", "relative_intensity": null, "raman_active": true, "kinetic_energy": "H 100%", "motion": "bends NH₄ groups"}, {"frequency_cm-1": 2932, "symmetry": "Ag", "relative_intensity": null, "raman_active": true, "kinetic_energy": "H 90%", "motion": "stretches N–H antisymmetrically"}, {"frequency_cm-1": 2932, "symmetry": "B2g", "relative_intensity": null, "raman_active": true, "kinetic_energy": "H 90%", "motion": "stretches N–H antisymmetrically"}, {"frequency_cm-1": 2934, "symmetry": "B3u (∥ a)", "relative_intensity": 1, "raman_active": false, "kinetic_energy": "H 90%", "motion": "stretches N–H antisymmetrically"}, {"frequency_cm-1": 2935, "symmetry": "B1u (∥ c)", "relative_intensity": 100, "raman_active": false, "kinetic_energy": "H 90%", "motion": "stretches N–H antisymmetrically"}, {"frequency_cm-1": 3008, "symmetry": "Ag", "relative_intensity": null, "raman_active": true, "kinetic_energy": "H 95%", "motion": "stretches N–H"}, {"frequency_cm-1": 3008, "symmetry": "B2g", "relative_intensity": null, "raman_active": true, "kinetic_energy": "H 95%", "motion": "stretches N–H"}, {"frequency_cm-1": 3040, "symmetry": "B3u (∥ a)", "relative_intensity": 46, "raman_active": false, "kinetic_energy": "H 97%", "motion": "stretches N–H"}, {"frequency_cm-1": 3067, "symmetry": "B1u (∥ c)", "relative_intensity": 0, "raman_active": false, "kinetic_energy": "H 98%", "motion": "stretches N–H"}, {"frequency_cm-1": 3312, "symmetry": "Ag", "relative_intensity": null, "raman_active": true, "kinetic_energy": "H 96%", "motion": "stretches N–H"}, {"frequency_cm-1": 3312, "symmetry": "B2g", "relative_intensity": null, "raman_active": true, "kinetic_energy": "H 96%", "motion": "stretches N–H"}, {"frequency_cm-1": 3336, "symmetry": "B3u (∥ a)", "relative_intensity": 28, "raman_active": false, "kinetic_energy": "H 94%", "motion": "stretches N–H"}, {"frequency_cm-1": 3345, "symmetry": "B3g", "relative_intensity": null, "raman_active": true, "kinetic_energy": "H 91%", "motion": "stretches N–H antisymmetrically"}, {"frequency_cm-1": 3345, "symmetry": "B1g", "relative_intensity": null, "raman_active": true, "kinetic_energy": "H 91%", "motion": "stretches N–H antisymmetrically"}, {"frequency_cm-1": 3345, "symmetry": "B2u (∥ b)", "relative_intensity": 45, "raman_active": false, "kinetic_energy": "H 91%", "motion": "stretches N–H antisymmetrically"}, {"frequency_cm-1": 3345, "symmetry": "Au", "relative_intensity": null, "raman_active": false, "kinetic_energy": "H 91%", "motion": "stretches N–H antisymmetrically"}, {"frequency_cm-1": 3354, "symmetry": "B1u (∥ c)", "relative_intensity": 0, "raman_active": false, "kinetic_energy": "H 94%", "motion": "stretches N–H"}, {"frequency_cm-1": 3529, "symmetry": "Ag", "relative_intensity": null, "raman_active": true, "kinetic_energy": "H 96%", "motion": "stretches O–H symmetrically"}, {"frequency_cm-1": 3530, "symmetry": "B1u (∥ c)", "relative_intensity": 23, "raman_active": false, "kinetic_energy": "H 96%", "motion": "stretches O–H symmetrically"}, {"frequency_cm-1": 3532, "symmetry": "B2g", "relative_intensity": null, "raman_active": true, "kinetic_energy": "H 96%", "motion": "stretches O–H symmetrically"}, {"frequency_cm-1": 3533, "symmetry": "B3u (∥ a)", "relative_intensity": 1, "raman_active": false, "kinetic_energy": "H 96%", "motion": "stretches O–H symmetrically"}, {"frequency_cm-1": 3566, "symmetry": "B3g", "relative_intensity": null, "raman_active": true, "kinetic_energy": "H 92%", "motion": "stretches O–H antisymmetrically"}, {"frequency_cm-1": 3566, "symmetry": "B2u (∥ b)", "relative_intensity": 41, "raman_active": false, "kinetic_energy": "H 92%", "motion": "stretches O–H antisymmetrically"}, {"frequency_cm-1": 3568, "symmetry": "B1g", "relative_intensity": null, "raman_active": true, "kinetic_energy": "H 92%", "motion": "stretches O–H antisymmetrically"}, {"frequency_cm-1": 3568, "symmetry": "Au", "relative_intensity": null, "raman_active": false, "kinetic_energy": "H 92%", "motion": "stretches O–H antisymmetrically"}]}}, "ground_state": {"method": "r²SCAN+U+rVV10", "program": "dft", "energy_above_hull_meV_per_atom": 0, "magnetic_order": "antiferromagnetic"}, "notes_on_the_results": {"notes": ["No line or strength counts as a value, since the structure is unstable.", "The Born charges, as means over directions and each element's atoms, are −0.83 for N, 0.55 for H, 2.28 for Mn, 3.37 for P and −1.63 for O. A line's dipole needn't follow from the mean Born charges, since their principal values run from 0.22 to 1.39 for H and from −2.61 to −0.88 for O.", "An imaginary frequency means that in r²SCAN+U+rVV10 the crystal would distort along that vibration. Moving the atoms along the vibration at 96i cm⁻¹ would lower the space group to Pna2_1."]}, "run_times": {"this_property": ["r²SCAN+U+rVV10 finite-difference Γ-point phonons with their ground state (56 atoms, 18 k-points, spin-polarised): 32 min on 16 vCPUs (Intel Xeon).", "r²SCAN+U+rVV10 single point with Berry-phase polarisation, 51 runs (56 atoms, 40 k-points, spin-polarised): 18 to 75 s each on 16 vCPUs, summing to 41 min.", "HSE06 single point (56 atoms, 9 k-points, spin-polarised): 89 s on 16 vCPUs (Intel Xeon).", "HSE06 DFPT permittivity and Born charges with their ground state (56 atoms, 9 k-points, further k-points of its own for the field's response, spin-polarised): 6.8 min on 32 vCPUs (Intel Xeon).", "Together these used 23 vCPU-hours."]}}